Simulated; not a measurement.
{"formula": "Y2IrPd3Ga4", "space_group": "P-4m2", "property": "plasma frequency and Fermi velocity", "method": {"name": "r²SCAN", "program": "The DFT code and BoltzTraP2 26.3.1", "known_error": "In our tests on 28 metals, its plasma frequencies missed the measured ones by 13% in the median and were mostly too high, most of all in the magnets Fe and FeSn, at 1.7 and 2.6 times the measured."}, "notes": ["BoltzTraP2 interpolated the bands from 276 irreducible k-points. The sums over the Fermi surface are at 300 K, without spin–orbit coupling. The plasma frequency is Drude's, unscreened. All electrons are taken to have one mean free path λ, which isn't calculated. Correlations that make electrons heavier are left out."], "values": {"plasma_frequency_eV": 4.69, "rms_fermi_velocity_1e5_m_per_s": 5.06, "resistivity_times_mean_free_path_1e-16_ohm_m2": 12.7, "lowest_plasma_frequency_eV": 3.9, "highest_plasma_frequency_eV": 5.04, "resistivity_times_mean_free_path_along_best_axis_1e-16_ohm_m2": 11.0, "resistivity_times_mean_free_path_along_worst_axis_1e-16_ohm_m2": 18.7}, "structure": {"cell": {"a": 4.184, "c": 10.359}, "sites": [["Y", "2g", 0, 0.5, 0.2432], ["Ir", "1a", 0, 0, 0], ["Pd", "1b", 0.5, 0.5, 0], ["Pd", "2g", 0, 0.5, 0.6348], ["Ga", "1c", 0.5, 0.5, 0.5], ["Ga", "1d", 0, 0, 0.5], ["Ga", "2g", 0, 0.5, 0.8703]], "relaxed_in": "r²SCAN", "starting_structure": "a calculated one from the Alexandria database"}, "ground_state": {"method": "r²SCAN", "program": "dft", "energy_above_hull_meV_per_atom": 28, "magnetic_order": "none"}, "notes_on_the_results": {"notes": ["The plasma frequency is 5.04 eV in the ab plane and 3.90 along c, with a root mean square of 4.69. On their own k-mesh, these sums have 0.60 states per eV and atom at the Fermi level.", "The resistivity times λ is 11.0 × 10⁻¹⁶ Ω m² in the ab plane and 18.7 along c, with a harmonic mean of 12.7."]}, "run_times": {"this_property": ["r²SCAN single point with band energies (10 atoms, 256 k-points, bands at 50 k-points): 34 s on 4 vCPUs (AMD EPYC).", "r²SCAN single point with band energies, 4 runs (10 atoms, 256 k-points): from 13 s (bands at 126 k-points) to 27 s (bands at 320 k-points) on 16 vCPUs (AMD EPYC), summing to 85 s.", "BoltzTraP2, band interpolation and Boltzmann transport, 3 runs (10 atoms, 10 bands): from 9 s (50 irreducible k-points) to 13 s (276 irreducible k-points) on 4 vCPUs (AMD EPYC), summing to 32 s.", "Together these used 27 vCPU-minutes."]}}